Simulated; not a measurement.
{"formula": "Sr4GeN4", "space_group": "C2/c", "property": "lattice thermal conductivity", "of": {"temperature_K": 300}, "method": {"name": "the phonons' Boltzmann equation by relaxation times, with three-phonon and isotope scattering, and wave-like tunnelling between branches, on forces from r²SCAN", "program": "The DFT code and phono3py 4.13, with our own scripts for the force constants", "known_error": "In our tests near 300 K, some in PBEsol, crystals that were too anharmonic for this method or had imaginary modes came out at 0.3 to 4 times the measured value."}, "notes": ["The crystal is taken as perfectly ordered, and any mixing of its elements on one kind of site, as in a solid solution, would usually lower the conductivity, and greatly if their masses differ widely.", "An element's sites are numbered in the order in which the structure lists them.", "Wavevectors q are in the reciprocal axes of the conventional cell.", "The remaining notes are on the crystal's structure and ground state.", "The gap in r²SCAN is typically 20 to 30% too narrow, by our tests."], "caution": "Some of these results are doubtful; see the notes after them.", "structure": {"cell": {"a": 6.715, "b": 11.905, "c": 8.501, "beta": 105.75}, "sites": [["Sr", "8f", 0.1488, 0.1128, 0.4424], ["Sr", "8f", 0.2348, 0.3538, 0.1332], ["Ge", "4e", 0, 0.6247, 0.25], ["N", "8f", 0.0474, 0.27, 0.5921], ["N", "8f", 0.2461, 0.4602, 0.8397]], "relaxed_in": "r²SCAN", "starting_structure": "a calculated one from the Materials Project"}, "values": {"conductivity_W_per_m_K": null}, "ground_state": {"method": "r²SCAN", "program": "dft", "energy_above_hull_meV_per_atom": 24, "magnetic_order": "none"}, "notes_on_the_results": {"notes": ["The conductivity isn't settled, since the fitted force constants give imaginary phonons, among them a long sound wave of 1i cm⁻¹ at q = (0, 1/6, 0) (in the Brillouin zone of C2/c), moving the atoms mostly along a, with 73% of its kinetic energy on Sr (38% on Sr2 and 35% on Sr1), 15% on Ge and 12% on N, which may be the fit's error or a real instability.", "With the imaginary modes simply left out, phono3py gives 3.1 W/(m K) at 300 K, as a mean over directions, with principal values from 2.4 to 3.5. That is by relaxation times and tunnelling, and without four-phonon scattering. It may be far off, and counts as no value. In our test in DFT, five real crystals with modes of up to 110i cm⁻¹ came out at 0.3 to 1.9 times their measured conductivities.", "A separate calculation of its harmonic spectrum, by frozen waves, found no imaginary mode at its own wavevectors.", "The remaining notes are on the crystal's structure and ground state.", "The crystal lies 24 meV per atom above another structure of this formula, one from OQMD in space group P2_1/c."]}, "run_times": {"this_property": ["Drawing of randomly displaced supercells: 2 s on 4 vCPUs (Intel Xeon).", "r²SCAN single point, 82 runs: from 7 s (54 atoms, 2×2×2 k-mesh) to 44 s (90 atoms, 12 k-points) on 16 vCPUs, summing to 22 min.", "r²SCAN DFPT permittivity and Born charges with their ground state (18 atoms, 48 k-points, further k-points of its own for the field's response): 69 s on 16 vCPUs (AMD EPYC).", "phono3py, harmonic phonons, after a fit of force constants to given forces (18 atoms, 350 q-points): 2.1 min on 16 vCPUs (AMD EPYC).", "phono3py, phonon Boltzmann transport by relaxation times with three-phonon scattering, after a fit of force constants to given forces (18 atoms, 350 q-points): 4.1 min on 16 vCPUs (AMD EPYC).", "Together these used 7.8 vCPU-hours."]}}